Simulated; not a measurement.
{"step": "IrCl(CO)3* → Ir(CO)3* + Cl*", "covered_by": "CH3*, 12 in the cell, or 7.6 a nm²", "face": "IrSi(011)", "about": "Part of a network of reactions for the thermal atomic layer deposition of IrSi on itself. The slab was cut from the crystal at rev-vdW-DF2's lattice (a = 5.556, b = 3.295, c = 6.265 Å), and is 7.4 Å thick, with its lowest 50% of atoms held and Si outermost. In rev-vdW-DF2 it had the lowest surface energy, by only 1 to 3%, of 38 endings of 9 low-index faces that aren't polar, each in its smallest cell, at chemical potentials midway between those of the film's equilibria with its two neighbouring solids. In rev-vdW-DF2's tests of this slab with Cl, CO and an adatom, a finer k-mesh than the energies' moved an energy of adsorption by up to 0.03 eV (1.6%), and more held layers by 0.07 eV (4.1%), where the percentages are of those energies' mean size.", "method": "Plane-wave PAW DFT in our DFT code. rev-vdW-DF2 made the structures and vibrations, from starts that learned potentials proposed, and r²SCAN+rVV10, optB88-vdW and RPBE are single points on those structures. optB88-vdW is close kin to rev-vdW-DF2, so their agreement shows little. RPBE has no dispersion, so it binds large fragments too weakly, to the slab and to each other. A star marks what is adsorbed. Energies are electronic, with no zero-point energy unless they say so. PET-MAD ran with D3 dispersion. The slab is Ir48Si48, with its lowest 48 atoms held, in a cell of 1.57 nm² by 25 Å, with a dipole correction. Its k-mesh is 2×2 shifted for structures and 2×2 shifted for energies, which are extrapolated from a Gaussian smearing of 0.2 eV. Each energy had a search for lower electronic states. rev-vdW-DF2's also tested for a magnet, and the other methods have spin only where it found one. In a bond or a structure the slab's atoms are marked (s) and the layer's (l), and z is from the slab's highest atom under the layer alone. Atoms count as bonded within 1.22 times the sum of their covalent radii plus 0.1 Å, and hollows of different stacking aren't told apart. Wavenumbers are with the slab held still, so by the reduced mass the stretch of a bond to one of its atoms is too low, by up to about half where that atom is much the lighter. The layer is held still too, so the stretch of a heavy atom's bond to one of its light atoms can be several times too low. The layer's copies are spectators, and whatever the equation names is added to them. Every structure has that same count, which stay whole on the slab but are arranged anew, and its energy is taken against the layer alone, as its own search arranged it, which needn't be the lowest way. What is added can squeeze the spectators into the rest of a small cell, which can cost more than on a wide face at this coverage. Only a metal atom that is added, bare or in a complex, may bond to spectators, and not if one of its ligands is their like. Any other bond to one counts as another species, and so as another step. Whether such a layer would form, or last at a process's temperature, isn't tested here. Each reactant and product is at its lowest found, in a cell of its own with the whole layer. But IrCl(CO)3* was sought by landing the free molecule, so a lower form may lie behind a barrier. A path may pass through such a form, and the values still count from the given one.", "the_layer_alone_in_rev-vdW-DF2": {"copies_by_their_bonds": {"C to 1 Si": 8, "C to 1 Ir": 4}}, "search": "The learned potential PET-MAD began 18 scans and 40 guesses with the bonds half made, tried tops in 80 further arrangements of the spectators, and refined the lowest. DFT tried 2 of its lowest paths, and a lower one may exist. Moves between sites, of the spectators too, are taken to be faster than the step.", "known_errors": ["Against 15 barriers of small molecules on Ru, Rh, Ir and NiAl, derived from measurements (three are those of functionals that match molecular beams, one of them RPBE), the mean absolute error was 0.41 eV (46% of the mean size) in rev-vdW-DF2, 0.50 (55%) in r²SCAN+rVV10, 0.35 (39%) in optB88-vdW and 0.16 (18%) in RPBE. On average rev-vdW-DF2 put the 7 from the gas 0.56 eV (77%) too low, the 5 splittings on the surface 0.29 eV (31%) too low and the 3 recombinations 0.28 eV (22%) too high. In rev-vdW-DF2, 29 differences between them of over 0.2 eV (0.87 on average) were 58% off, and 86% had the right sign. So rev-vdW-DF2 missed our pass mark (0.2 eV and 25%, with differences under 50% off and 85% right in sign). RPBE met it. Trends between faces are barely tested. No measured case had a halogen, a precursor or a large ligand, or was on Mo or a silicide.", "In all 26 whole reactions that were checked against tabulated enthalpies (of metal halides, carbonyls and RuO₄), all four methods put the way from the gaseous precursor to the film too far uphill, by a mean 1.6 to 1.9 eV a molecule (47% to 57% of the mean size). Their spread doesn't show this error, and how it's shared among the steps is unknown.", "That check is of clean faces. Among spectators only two values were checked, water's binding among O on Ru and CO's barrier to burning among O on Rh (with 0.44 of a layer, against the measured 0.5), and the mean absolute error was 0.18 eV (20% of the mean size) in rev-vdW-DF2, 0.33 (37%) in r²SCAN+rVV10, 0.18 (21%) in optB88-vdW and 0.27 (30%) in RPBE. These are too few for a pass.", "A lower arrangement may exist. A fragment that is no step's reactant has seldom had such a start.", "Of 161 random states and tops on covered faces, a search twice as long from another seed found one lower by over 0.1 eV for 29 (18%), by 1.12 eV at most, and only a higher one for 25. It found one for 1 of the 2 that had none.", "In 14 random cases with no spin in the narrower cells, VASP's r²SCAN+rVV10 gave the saddles' heights over their two ends within 0.008 eV of this program's on average (1.0% of their mean size), and 0.04 eV at worst."], "outcome": "The top is a saddle that was converged on DFT's forces, with a negative curvature along its mode. DFT relaxations from its two sides gave the structures before and after it. Those could stop at 0.05 eV/Å, so either may be a shelf and no true minimum.", "top_above_the_reactants_eV": {"covered": {"rev-vdW-DF2": 0.9, "r²SCAN+rVV10": 0.66, "optB88-vdW": 1.4, "RPBE": 3.18, "range": "2.52 eV, 164% of their mean size (0.74 eV without RPBE)"}, "clean": {"rev-vdW-DF2": 0.3, "r²SCAN+rVV10": 0.27, "optB88-vdW": 0.44, "RPBE": 0.55}}, "top_above_the_free_molecule_eV": {"covered": {"rev-vdW-DF2": 0.41, "r²SCAN+rVV10": 0.08, "optB88-vdW": 0.73, "RPBE": 3.43, "range": "3.35 eV, 288% of their mean size (0.65 eV without RPBE)", "signs": "agree"}, "clean": {"rev-vdW-DF2": -2.67, "r²SCAN+rVV10": -3.17, "optB88-vdW": -2.44, "RPBE": -1.03}}, "rise_of_the_top_from_the_clean_face_eV": {"rev-vdW-DF2": 3.08, "r²SCAN+rVV10": 3.25, "optB88-vdW": 3.16, "RPBE": 4.46, "range": "1.38 eV, 40% of their mean size (0.17 eV without RPBE)", "signs": "agree"}, "rates": {"about": "By transition-state theory, at kT/h over the highest in free energy of the top and the two sides, with no tunnelling, diffusion or count of equivalent paths. Where two fragments meet, a constant is per site, and is to be multiplied by both coverages. The adsorbate's atoms vibrate harmonically on a rigid slab, with imaginary modes and those under 50 cm⁻¹ raised to that, which understates the entropy of what is loosely bound. They leave out the layer's own vibrations and the entropy of its arrangements. The products apart have no energy here, so no rise to them is counted.", "°C": [200, 300, 400], "forward": {"rev-vdW-DF2_zero_point_change_to_the_top_eV": 0.01, "rev-vdW-DF2_prefactor_over_the_top_at_300_°C_per_s": "9.5e+08", "log10_rate_constant_per_s": {"rev-vdW-DF2": [-0.6, 1.0, 2.1], "r²SCAN+rVV10": [1.9, 3.0, 3.8], "optB88-vdW": [-5.9, -3.4, -1.7], "RPBE": [-25.0, -19.1, -15.0], "range": [26.9, 22.1, 18.8], "range_without_RPBE": [7.8, 6.4, 5.5]}}, "from_the_gas": {"about": "Of an ideal gas that is trapped at every collision, and then either leaves or takes this step, on 15 sites a nm². It assumes a free way to where the path begins, which may be a ready hole in the layer, so the real chance may be orders of magnitude lower.", "collisions_per_site_and_s_at_10_Pa": [4600.0, 4200.0, 3800.0], "log10_chance_per_collision_if_the_way_in_is_free": {"rev-vdW-DF2": [-13.1, -12.2, -11.6], "r²SCAN+rVV10": [-9.6, -9.3, -9.1], "optB88-vdW": [-16.5, -15.0, -13.9], "RPBE": [-45.3, -38.8, -34.2], "range": [35.7, 29.5, 25.1], "range_without_RPBE": [6.9, 5.7, 4.8]}}}, "in_rev-vdW-DF2": {"apart": {"IrCl(CO)3*": "it lies clear of the slab"}, "along_the_path": {"before": {"eV_against_the_top_on_the_structures_mesh": -0.09, "parting_Ir1–Cl8_Å": 2.65, "bonded": "Ir to 2 Ir; C to 1 Ir (×2); O to 1 Si; Cl to 1 Si"}, "top": {"eV_against_the_top_on_the_structures_mesh": 0.0, "parting_Ir1–Cl8_Å": 3.11, "bonded": "Ir to 2 Ir and 1 Si; C to 1 Ir (×2); O to 1 Si; Cl to 1 Si"}, "after": {"eV_against_the_top_on_the_structures_mesh": -0.14, "parting_Ir1–Cl8_Å": 3.57, "bonded": "Ir to 3 Ir and 2 Si; C to 1 Ir (×2); O to 1 Si; Cl to 1 Si"}}, "at_the_top": {"bonds_to_the_slab_Å": {"Ir1–Ir(s)": [2.78, 2.83], "Ir1–Si(s)": [2.95], "C2–Ir(s)": [2.07], "C4–Ir(s)": [1.95], "O5–Si(s)": [1.8], "Cl8–Si(s)": [2.17]}, "own_bonds_Å": {"Ir1–C2": 2.09, "C2–O3": 1.19, "Ir1–C4": 1.89, "C4–O5": 1.28, "Ir1–C6": 1.84, "C6–O7": 1.16}, "bader_charge_e": -1.6, "bader_charges_e": {"Ir1": 0.4, "C2": 0.77, "O3": -1.09, "C4": 0.52, "O5": -1.33, "C6": 0.93, "O7": -1.11, "Cl8": -0.69}, "work_function_eV": {"the_layer_alone": 4.38, "with_it": 4.79}, "wavenumbers_cm-1": "15 74 80 105 109 136 151 181 235 260 262 351 403 442 461 468 495 524 539 595 755 1378 1766 1972", "to_the_nearest_spectators_Å": ["Cl8–H(l) 2.38", "Cl8–H(l) 2.52", "C4–H(l) 2.54"], "structure_Å": "Ir1 0.00 0.00 1.12; C2 1.81 0.98 1.45; O3 2.22 1.31 2.51; C4 0.40 -1.78 0.62; O5 0.46 -2.86 1.31; C6 -0.52 -0.26 2.87; O7 -0.82 -0.53 3.96; Cl8 -1.75 2.39 2.05; Ir(s) 0.76 -1.28 -1.23; Ir(s) -1.86 -0.18 -1.00; Si(s) -1.67 2.10 -0.10; Ir(s) 2.31 1.18 -0.55; Si(s) 1.50 -4.20 0.69; H(l) 0.38 3.42 1.83; H(l) -4.14 1.64 1.70; H(l) -1.98 -2.50 1.16"}}, "notes": ["IrCl(CO)3* is bound differently on the clean face (Ir to 2 Ir and 1 Si; C to 1 Ir; Cl to 1 Si), so the two faces' values are of unlike states.", "The two faces' tops are bound in unlike ways, so their difference includes a change of path.", "In RPBE the reactant lies above the free molecule at this structure, so barriers and rates from that state mean little there."], "doubts": ["Some of these results are doubtful; see the notes after them."], "notes_on_the_results": {"doubts": ["In rev-vdW-DF2 2 of 5 starts of IrCl(CO)3* didn't stay as they were. The lowest of those became IrCl(CO)2* + CO*, 0.34 eV below the given state, which may be short-lived.", "In rev-vdW-DF2 3 of 5 starts of IrCl(CO)3* on the clean face didn't stay as they were. The lowest of those became IrCl(CO)2* + CO*, 0.33 eV below the given state, which may be short-lived.", "On PET-MAD 38 of 112 starts of IrCl(CO)3* on the clean face broke up, so it may split as it lands. Its state is only the lowest that stayed whole.", "On a rigid slab the saddle has no imaginary mode, so its lowest one is left out of the rates.", "The top, with the layer, moves an atom of the slab by about 1.58 Å, so it doesn't simply lie on the face as that was cut."]}, "run_times": ["a search for a fragment's layers with the learned potential PET-MAD (176 atoms): 4,402 s on 16 vCPUs (AMD EPYC).", "anneals by molecular dynamics, and relaxations with a learned potential, and not DFT (144 atoms): 123 s on one shared H100.", "relaxations with a learned potential, and not DFT (144 atoms): 2 s on one shared H100.", "rev-vdW-DF2 relaxation of a slab in our DFT code, 5 runs (144 atoms): 119 to 333 s each on 16 vCPUs (AMD EPYC, Intel Xeon).", "rev-vdW-DF2 single point on a slab in our DFT code, with a search for lower electronic states, 3 runs (144 to 152 atoms): 44 to 614 s each on 16 vCPUs (AMD EPYC, Intel Xeon).", "a search for a fragment's poses with the learned potential PET-MAD (104 atoms): 1,069 s on 16 vCPUs (AMD EPYC).", "a search for a step's saddles with the learned potential PET-MAD, 2 runs (104 to 152 atoms): 993 to 3,481 s each on 16 vCPUs (AMD EPYC).", "a search for a fragment's poses among spectators with the learned potential PET-MAD (152 atoms): 2,156 s on 16 vCPUs (Intel Xeon).", "rev-vdW-DF2 search for a saddle and its ends in our DFT code, with the learned potential PET-MAD choosing the steps (152 atoms): 1,996 s on 16 vCPUs (Intel Xeon).", "r²SCAN+rVV10 single point on a slab in our DFT code, with a search for lower electronic states, 2 runs (144 to 152 atoms): 213 to 230 s each on 16 vCPUs (AMD EPYC, Intel Xeon).", "optB88-vdW single point on a slab in our DFT code, with a search for lower electronic states, 2 runs (144 to 152 atoms): 58 to 125 s each on 16 vCPUs (AMD EPYC, Intel Xeon).", "RPBE single point on a slab in our DFT code, with a search for lower electronic states, 2 runs (144 to 152 atoms): 41 to 47 s each on 16 vCPUs (AMD EPYC).", "rev-vdW-DF2 force constants of an adsorbate by finite differences in our DFT code, 2 runs (152 atoms): 950 to 1,328 s each on 16 vCPUs (Intel Xeon)."]}